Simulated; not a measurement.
{"title": "First ligand exchange, on hydroxylated α-Al₂O₃(0001), with 15.3 bridging OH per nm²: Ni(acac)₂ binds at O–H and loses acac as Hacac", "sort": "first ligand exchange", "process": "Steps of this sort occur in a precursor's half-cycle of atomic layer deposition. These molecules and this surface are one of many combinations that were calculated for comparison, and need not be a working process.", "equation": "O–H* + Ni(acac)₂ → O–Ni(acac)* + Hacac", "notation": "A star marks what is bound to the surface. acac is acetylacetonato.", "surface": "hydroxylated α-Al₂O₃(0001), with 15.3 bridging OH per nm²", "molecules": ["Ni(acac)₂, bis(acetylacetonato)nickel", "Hacac, acetylacetone (enol)"], "series": [{"series": "on several surfaces: Ni(acac)₂ binds at X–H and loses acac as Hacac", "what_changes": "the surface", "here": "hydroxylated α-Al₂O₃(0001), with 15.3 bridging OH per nm²"}, {"series": "on hydroxylated α-Al₂O₃(0001), with 15.3 bridging OH per nm²: M(acac)₂ binds at O–H and loses acac as Hacac", "what_changes": "the central atom M", "here": "Ni"}, {"series": "on hydroxylated α-Al₂O₃(0001), with 15.3 bridging OH per nm²: NiL₂ binds at O–H and loses L as HL", "what_changes": "the ligand L", "here": "acac"}], "method": {"slab": "The slab was cut from the bulk crystal, with 4 Al–O₃–Al layers, of which the lowest is held. Each outer Al was replaced by three H. Its back is bare and relaxed. The cell has r²SCAN+rVV10's own lattice constants. For this record DFT relaxed all but the 35 held atoms of the slab's 154 (Al₄₉H₂₁O₈₄), in a periodic cell of 12.58 by 12.58 Å at 120° (1.37 nm²) that is 27.5 Å high.", "dft": "Plane-wave PAW DFT in our DFT code, with a cutoff of 540 eV (around which the plane waves fade out), the Γ point alone, Gaussian smearing of 0.01 eV and a dipole correction. Each gas is one molecule in a box, at the same cutoff. Structures were converged on r²SCAN+rVV10's own forces, to 0.03 eV/Å unless a doubt says otherwise, by our optimiser, in which a learned potential only chooses the next point. Each energy is then a single point with a search for lower electronic states, magnetic ones included. The values in HSE06-D3(BJ), rev-vdW-DF2, RPBE and ωB97M-V are such single points on r²SCAN+rVV10's structures, and not those methods' own minima or saddles. RPBE has no dispersion term, so can put a state that dispersion binds, as it does a large adsorbed molecule, far too high.", "search": "Paths were searched with the potential PET-MAD (PET-MAD-S 1.6, learned from r²SCAN without spin), with D3(BJ) added. From 28 choices of reacting atoms it relaxed 209 poses with the bonds half made, tried to climb from 32 of them to saddles, and drove the bonds from 20 other starts, and found 19 paths, repeats included. The choices were of these sorts: at an OH bonded to two Al, with that group's own hydrogen; at an OH bonded to two Al, with the proton of a neighbour, an OH bonded to two Al; at an OH bonded to two Al, with that group's own hydrogen, from a start that also touches an OH bonded to two Al. A second learned potential made 178 further searches for saddles and relaxed 200 poses of the adsorbed gas. The path that is given began as the second potential's proposal. 7 of the lowest paths were then tried in DFT. The record gives one that runs downhill from the gas if there is one, and otherwise the lowest, preferring those without side reactions. Each saddle has a negative curvature in DFT, and was followed down on both sides. A lower path, or another reaction altogether, may exist. Any barrier between the gas and the path's start wasn't searched for in DFT.", "zero_point_terms": "They are harmonic, from the vibrations of 14 atoms at and around the reacting bonds, with all the others held. Each is for r²SCAN+rVV10's own states, and needn't suit a method whose value is between others. None is given for a value whose free molecule isn't wholly among those atoms.", "warnings": "The optimiser's points go through the program's interface for dynamics, which can warn of a trajectory's energy whenever the search jumps to an unrelated structure. A real change of electronic state at a given structure shows against its single point, and is then listed as a doubt."}, "known_errors": ["This sort of step missed our check against measurements. Against 4 measured apparent activation energies, of silanes with silica's OH and of water with Al–CH₃, with zero-point terms added, r²SCAN+rVV10 was off by 0.27 eV on average (31% of their mean size), and too low in 2. On the same structures the error was 0.26 eV (30%) in HSE06-D3(BJ), 0.28 eV (33%) in rev-vdW-DF2, 0.48 eV (56%) in RPBE. Of 5 differences over 0.3 eV between those cases, r²SCAN+rVV10 had the right sign in 3, and was off by 0.45 eV (55%) on average. One reference was measured in supercritical CO₂, and one is our slope through two measured rates. No barrier of a metal precursor, or on a nitride, was checked. As a rough test of energies, one molecule's ligand exchanges in r²SCAN+rVV10 released this share of a whole cycle's measured heat, which includes the film's condensation: 72% for Al₂O₃.", "In 97 random steps of this kind, searched with one potential, a second search with twice the tries found a path more than 0.1 eV lower, or one with no barrier, in 16, where barriers averaged 0.9 eV. Three slower ones hadn't ended, and neither search can find a mechanism that wasn't among its routes.", "On our structures, mostly of non-metals, VASP's single points repeated 133 of r²SCAN+rVV10's barriers to 0.008 eV on average (1% of their mean size), and 159 reaction energies to 0.012 eV (1%). A finer k-mesh moved such values by under 0.01 eV on average (under 1%), and by 0.17 eV at most.", "Energies are electronic ones, extrapolated to no smearing, with no zero-point, thermal or entropy terms and no spin–orbit coupling. They hold for this slab and coverage, and the slab's size wasn't varied for this case."], "doubts": ["Some of these results are doubtful; see the notes after them."], "reacting_bonds": {"site_and_mechanism": "at an OH bonded to two Al, with that group's own hydrogen, from a start that also touches an OH bonded to two Al", "bonds_to_form": ["H151–O158", "Ni155–O128"], "bonds_to_break": ["O128–H151"], "pairs_that_the_search_drew_together": ["Ni155–O114"], "bonds_free_to_break_or_stay": ["Ni155–O158", "Ni155–O162"]}, "outcome": "One saddle was found on the path. The path's largest rise is from the adsorbed complex to the products apart.", "values": [{"quantity": "barrier", "definition": "The energy of the saddle less that of the adsorbed complex. The path itself starts 0.34 eV above the latter, and no barrier between those two was calculated.", "eV": {"r²SCAN+rVV10": 0.95, "HSE06-D3(BJ)": 0.83, "rev-vdW-DF2": 1.71, "RPBE": 1.63, "ωB97M-V": 0.75}, "agreement": "The slab's 4 methods with dispersion span 0.96 eV, or 101% of r²SCAN+rVV10's value.", "zero_point_term_to_add_eV": {"r²SCAN+rVV10": -0.06}}, {"quantity": "saddle's energy from the gas", "definition": "The energy of the saddle less that of the reactants apart. It's negative where the saddle lies below the gas's level.", "eV": {"r²SCAN+rVV10": -0.69, "HSE06-D3(BJ)": -1.02, "rev-vdW-DF2": 0.29, "RPBE": 2.18, "ωB97M-V": -1.04}, "agreement": "The slab's 4 methods with dispersion disagree on the sign, and span 1.33 eV, or 193% of r²SCAN+rVV10's value. RPBE, without dispersion, has the opposite sign to r²SCAN+rVV10."}, {"quantity": "reverse barrier", "definition": "The energy of the saddle less that of the path's end.", "eV": {"r²SCAN+rVV10": 0.31, "HSE06-D3(BJ)": 0.35, "rev-vdW-DF2": 0.36, "RPBE": 0.38, "ωB97M-V": 0.31}, "agreement": "The slab's 4 methods with dispersion span 0.05 eV, or 16% of r²SCAN+rVV10's value.", "zero_point_term_to_add_eV": {"r²SCAN+rVV10": -0.04}}, {"quantity": "largest rise", "definition": "Each method's own largest rise from one state to a later one, between the reactants and the products, among the states that it calculated. In r²SCAN+rVV10 it's from the adsorbed complex to the products apart.", "eV": {"r²SCAN+rVV10": 1.83, "HSE06-D3(BJ)": 1.6, "rev-vdW-DF2": 2.33, "RPBE": 2.18, "ωB97M-V": 1.67}, "agreement": "The slab's 4 methods with dispersion span 0.73 eV, or 40% of r²SCAN+rVV10's value."}, {"quantity": "adsorption energy", "definition": "The energy of the adsorbed complex less that of the reactants apart. It's negative where the gas binds, before it reacts. Only places near the reacting sites were searched.", "eV": {"r²SCAN+rVV10": -1.64, "HSE06-D3(BJ)": -1.85, "rev-vdW-DF2": -1.42, "RPBE": 0.56, "ωB97M-V": -1.79}, "agreement": "The slab's 4 methods with dispersion agree on the sign, and span 0.43 eV, or 26% of r²SCAN+rVV10's value. RPBE, without dispersion, has the opposite sign to r²SCAN+rVV10."}, {"quantity": "reaction energy", "definition": "The energy of the products apart less that of the reactants apart. It's negative where the step releases energy. The surface after was relaxed from this path's end, and may not be in its lowest form.", "eV": {"r²SCAN+rVV10": 0.19, "HSE06-D3(BJ)": -0.25, "rev-vdW-DF2": 0.91, "RPBE": 1.46, "ωB97M-V": -0.12}, "agreement": "The slab's 4 methods with dispersion disagree on the sign, and span 1.16 eV, or 611% of r²SCAN+rVV10's value. RPBE, without dispersion, has the same sign as r²SCAN+rVV10."}, {"quantity": "reaction energy to the lowest product found", "definition": "The same equation's energy, to the lowest product of a separate search over sites and conformers, which a learned potential proposed and DFT relaxed. No path to that product was calculated. This case's series take this value. Its route or site, before it relaxed: at an OH bonded to two Al, with that group's own hydrogen, from a start that also touches an OH bonded to two Al. In it O114 is bonded to Al110, Al100 and Ni155; O128 is bonded to H151, Al109, Ni155 and Al100; Ni155 is bonded to O114, O158, O162, O128 and O121.", "eV": {"r²SCAN+rVV10": 0.0, "HSE06-D3(BJ)": -0.43, "rev-vdW-DF2": 0.72, "RPBE": 1.36, "ωB97M-V": -0.32}, "agreement": "The slab's 4 methods with dispersion disagree on the sign, and span 1.15 eV."}, {"quantity": "reaction energy before anything leaves", "definition": "The energy of the path's end less that of the reactants apart.", "eV": {"r²SCAN+rVV10": -1.0, "HSE06-D3(BJ)": -1.37, "rev-vdW-DF2": -0.07, "RPBE": 1.8, "ωB97M-V": -1.35}, "agreement": "The slab's 4 methods with dispersion agree on the sign, and span 1.30 eV, or 130% of r²SCAN+rVV10's value. RPBE, without dispersion, has the opposite sign to r²SCAN+rVV10."}, {"quantity": "desorption energy of what leaves", "definition": "The energy of the products apart less that of the path's end. It includes the surface's relaxation afterwards, and no barrier to it was searched for.", "eV": {"r²SCAN+rVV10": 1.19, "HSE06-D3(BJ)": 1.12, "rev-vdW-DF2": 0.98, "RPBE": -0.34, "ωB97M-V": 1.23}, "agreement": "The slab's 4 methods with dispersion agree on the sign, and span 0.25 eV, or 21% of r²SCAN+rVV10's value. RPBE, without dispersion, has the opposite sign to r²SCAN+rVV10."}], "notes": ["Where two minima follow each other on the path, the saddle between them wasn't located. They can differ in conformation or in bonding.", "No rate is given, since the barrier or the vibrations that were calculated don't support one.", "HSE06-D3(BJ)'s values are less sure, since the program warned of the adsorbed complex (dispersion reference change)."], "states": {"about": "All of these are r²SCAN+rVV10's, unless a key names another method. An atom's number is its place in the cell, and a bonded neighbour is any atom within about 1.3 times the sum of the covalent radii, which at a saddle can be a mere contact. Energies count from the surface before the step, with any arriving gas far away. An imaginary wavenumber is from DFT's curvature along a direction that the optimiser's model gave, so its size is a lower limit. Stiff vibrations are the harmonic ones above 1300 cm⁻¹, of the atoms around the reacting bonds alone. Atoms' moments are Hirshfeld's. A slab's gap and edges are those of the whole thin slab at its k-points, surface states and underside included, so they aren't the material's own. Where a molecule has no bound empty level, its LUMO is a state of its box. The dipole is the whole cell's, and is positive where its positive end is on top.", "in_order": [{"state": "the surface before the step", "is": "a minimum", "lengths_Å": {"O128–H151": 0.97}, "stiff_vibrations_per_cm": [3614, 3837], "bonded_neighbours_Å": {"O114": "H135 0.96, Al110 1.83, Al100 1.94", "O128": "H151 0.97, Al109 1.82, Al100 1.93", "H151": "O128 0.97"}, "bader_charges_e": {"O114": -1.43, "O128": -1.5, "H151": 0.62}, "gap_eV": {"r²SCAN+rVV10": 5.0, "HSE06-D3(BJ)": 5.69}, "band_edges_from_the_vacuum_eV": {"r²SCAN+rVV10": {"highest_filled": -5.57, "lowest_empty": -0.57}, "HSE06-D3(BJ)": {"highest_filled": -6.32, "lowest_empty": -0.63}}, "dipole_e_Å": 0.84}, {"state": "the arriving gas", "is": "a molecule of NiC₁₀H₁₄O₄", "lengths_Å": {"Ni155–O158": 1.83, "Ni155–O162": 1.83}, "stiff_vibrations_per_cm": [1433, 1540], "bonded_neighbours_Å": {"Ni155": "O162 1.83, O172 1.83, O176 1.83, O158 1.83", "O158": "C157 1.27, Ni155 1.83", "O162": "C160 1.27, Ni155 1.83"}, "bader_charges_e": {"Ni155": 1.12, "O158": -1.15, "O162": -1.15}, "homo_lumo_gap_eV": {"r²SCAN+rVV10": 2.27, "HSE06-D3(BJ)": 4.26}}, {"state": "the adsorbed complex", "is": "a minimum off the path, the lowest that was found with the gas whole, which may lie at another site", "energy_eV": -1.64, "lengths_Å": {"Ni155–O158": 1.83, "Ni155–O162": 1.84, "Ni155–O129": 2.78, "O158–H144": 2.07}, "stiff_vibrations_per_cm": [1425, 1525, 3611, 3787], "bonded_neighbours_Å": {"O129": "H152 0.97, Al110 1.82, Al101 1.92", "H144": "O124 0.96", "Ni155": "O158 1.83, O176 1.83, O172 1.84, O162 1.84", "O158": "C157 1.28, Ni155 1.83", "O162": "C160 1.27, Ni155 1.84"}, "bader_charges_e": {"O129": -1.5, "H144": 0.6, "Ni155": 1.17, "O158": -1.17, "O162": -1.16, "sum over the atoms from the gas": 0.01}, "gap_eV": {"r²SCAN+rVV10": 2.29, "HSE06-D3(BJ)": 4.35}, "dipole_e_Å": 0.92}, {"state": "the path's start", "is": "a minimum", "energy_eV": -1.3, "lengths_Å": {"H151–O158": 1.63, "Ni155–O128": 3.15, "O128–H151": 0.97, "Ni155–O114": 2.2, "Ni155–O158": 2.03, "Ni155–O162": 2.01}}, {"state": "intermediate 1", "is": "a minimum", "energy_eV": -1.04, "lengths_Å": {"H151–O158": 1.66, "Ni155–O128": 2.45, "O128–H151": 0.99, "Ni155–O114": 2.03, "Ni155–O158": 3.15, "Ni155–O162": 1.97}, "other_bonds_since_the_reactants": "O121–Ni155 formed"}, {"state": "the saddle", "is": "a saddle", "energy_eV": -0.69, "lengths_Å": {"H151–O158": 1.0, "Ni155–O128": 2.07, "O128–H151": 1.86, "Ni155–O114": 2.0, "Ni155–O158": 3.25, "Ni155–O162": 2.02}, "angles_deg": {"O128–H151–O158": 151, "Ni155–O158–H151": 21, "H151–O128–Ni155": 73, "O158–Ni155–O128": 58, "O162–Ni155–O128": 99}, "imaginary_wavenumber_per_cm": 55, "stiff_vibrations_per_cm": [1385, 1398, 1615, 3110, 3504], "bonded_neighbours_Å": {"O114": "H135 0.98, Al110 1.83, Al100 1.96, Ni155 2.00", "O128": "Al109 1.80, Al100 1.92, Ni155 2.07", "H151": "O158 1.00", "Ni155": "O176 1.99, O114 2.00, O162 2.02, O172 2.03, O128 2.07, O121 2.08", "O158": "H151 1.00, C157 1.32", "O162": "C160 1.24, Ni155 2.02"}, "bader_charges_e": {"O114": -1.46, "O128": -1.57, "H151": 0.65, "Ni155": 1.37, "O158": -1.2, "O162": -1.23}, "moments_muB": {"cell": 2.0, "Ni155": 1.67}, "gap_eV": {"r²SCAN+rVV10": 2.36, "HSE06-D3(BJ)": 3.75}, "dipole_e_Å": 0.82, "other_bonds_since_the_reactants": "O121–Ni155 formed"}, {"state": "the path's end", "is": "a minimum", "energy_eV": -1.0, "lengths_Å": {"H151–O158": 1.01, "Ni155–O128": 2.01, "O128–H151": 3.11, "Ni155–O114": 2.01, "Ni155–O158": 3.99, "Ni155–O162": 2.05}, "stiff_vibrations_per_cm": [1345, 1517, 1568, 2872, 3525], "bonded_neighbours_Å": {"O114": "H135 0.98, Al110 1.83, Al100 1.97, Ni155 2.01", "O128": "Al109 1.77, Al100 1.86, Ni155 2.01", "H151": "O158 1.01", "Ni155": "O176 2.01, O114 2.01, O128 2.01, O172 2.02, O162 2.05, O121 2.11", "O158": "H151 1.01, C157 1.31", "O162": "C160 1.26, Ni155 2.05"}, "bader_charges_e": {"O114": -1.45, "O128": -1.58, "H151": 0.65, "Ni155": 1.37, "O158": -1.19, "O162": -1.21}, "moments_muB": {"cell": 2.0, "Ni155": 1.66}, "gap_eV": {"r²SCAN+rVV10": 1.88, "HSE06-D3(BJ)": 3.25}, "dipole_e_Å": 0.91, "other_bonds_since_the_reactants": "O121–Ni155 formed"}, {"state": "the surface after the step", "is": "a minimum", "lengths_Å": {"Ni155–O128": 1.95, "Ni155–O114": 1.97}, "stiff_vibrations_per_cm": [3504], "bonded_neighbours_Å": {"O114": "H135 0.98, Al110 1.84, Al100 1.99, Ni155 1.97", "O128": "Al109 1.77, Al100 1.87, Ni155 1.95", "Ni155": "O128 1.95, O172 1.96, O114 1.97, O176 1.98, O121 2.10"}, "bader_charges_e": {"O114": -1.44, "O128": -1.57, "Ni155": 1.31}, "moments_muB": {"cell": 2.0, "Ni155": 1.68}, "gap_eV": {"r²SCAN+rVV10": 2.43, "HSE06-D3(BJ)": 4.24}, "band_edges_from_the_vacuum_eV": {"r²SCAN+rVV10": {"highest_filled": -4.57, "lowest_empty": -2.14}, "HSE06-D3(BJ)": {"highest_filled": -5.66, "lowest_empty": -1.42}}, "dipole_e_Å": 0.7, "other_bonds_since_the_reactants": "O121–Ni155 formed"}, {"state": "the leaving gas", "is": "a molecule of C₅H₈O₂", "lengths_Å": {"H151–O158": 1.03}, "stiff_vibrations_per_cm": [1336, 1555, 1634, 2610], "bonded_neighbours_Å": {"H151": "O158 1.03", "O158": "H151 1.03, C157 1.31", "O162": "C160 1.25"}, "bader_charges_e": {"H151": 0.64, "O158": -1.2, "O162": -1.2}, "homo_lumo_gap_eV": {"r²SCAN+rVV10": 4.08, "HSE06-D3(BJ)": 4.96}}]}, "structures": {"about": "Positions in Å of the reacting groups and the atoms that hold them, with the vacuum along +z. The slab is periodic in its plane, so two bonded atoms may be printed a cell apart. The minima and saddles are r²SCAN+rVV10's.", "the path's start": "Al100 1.81 5.23 11.37; Al109 3.59 3.14 11.69; Al110 2.71 7.80 11.74; O114 1.53 6.70 12.65; O121 0.64 4.39 12.72; O128 3.22 4.70 12.48; H135 0.65 7.12 12.55; H151 3.13 4.72 13.45; Ni155 1.04 5.68 14.53; C156 4.02 2.79 15.84; C157 2.66 3.40 15.59; O158 2.65 4.52 14.99; C159 1.53 2.69 15.99; C160 0.21 3.17 15.86; C161 -0.92 2.22 16.16; O162 -0.11 4.33 15.48; H163 4.06 2.29 16.81; H164 4.79 3.57 15.79; H165 4.25 2.03 15.08; H166 1.67 1.72 16.45; H167 -1.09 1.61 15.27; H168 -1.83 2.78 16.39; H169 -0.68 1.55 16.99; C170 -1.95 8.66 15.73; C171 -0.60 8.02 15.47; O172 -0.60 6.88 14.92; C173 0.54 8.75 15.81; C174 1.85 8.25 15.73; C175 3.00 9.19 16.01; O176 2.16 7.07 15.44; H177 -2.16 9.42 14.96; H178 -2.73 7.90 15.71; H179 -1.97 9.17 16.69; H180 0.40 9.75 16.22; H181 2.71 10.04 16.61; H182 3.82 8.65 16.49; H183 3.36 9.56 15.04", "the saddle": "Al100 1.84 5.21 11.34; Al109 3.55 3.21 11.77; Al110 2.71 7.81 11.71; O114 1.51 6.72 12.55; O121 0.61 4.32 12.68; O128 3.08 4.67 12.70; H135 0.61 7.10 12.53; H151 3.73 4.28 14.39; Ni155 1.70 5.42 14.06; C156 5.68 2.23 15.90; C157 4.35 2.80 15.54; O158 4.48 4.00 15.00; C159 3.18 2.13 15.75; C160 1.86 2.68 15.65; C161 0.70 1.78 15.98; O162 1.61 3.85 15.33; H163 5.57 1.27 16.42; H164 6.21 2.94 16.54; H165 6.28 2.10 15.00; H166 3.27 1.12 16.15; H167 0.22 1.49 15.04; H168 -0.04 2.34 16.56; H169 0.99 0.88 16.53; C170 -1.24 7.90 16.00; C171 0.10 7.32 15.60; O172 0.08 6.22 14.97; C173 1.25 8.06 15.91; C174 2.57 7.72 15.58; C175 3.66 8.72 15.88; O176 2.94 6.64 15.02; H177 -1.54 8.66 15.27; H178 -1.99 7.11 16.01; H179 -1.20 8.38 16.97; H180 1.10 9.00 16.44; H181 3.42 9.36 16.73; H182 4.60 8.20 16.04; H183 3.76 9.36 14.99", "the path's end": "Al100 1.85 5.22 11.32; Al109 3.55 3.22 11.77; Al110 2.70 7.81 11.70; O114 1.51 6.71 12.56; O121 0.63 4.30 12.72; O128 3.10 4.72 12.60; H135 0.61 7.07 12.57; H151 3.95 3.66 15.41; Ni155 1.86 5.39 14.04; C156 5.13 0.71 15.79; C157 4.16 1.83 15.71; O158 4.71 3.01 15.51; C159 2.79 1.68 15.82; C160 1.92 2.79 15.63; C161 0.44 2.60 15.70; O162 2.40 3.93 15.37; H163 4.64 -0.23 16.01; H164 5.89 0.93 16.54; H165 5.63 0.64 14.82; H166 2.38 0.70 16.03; H167 0.10 2.00 14.85; H168 -0.06 3.57 15.67; H169 0.17 2.06 16.61; C170 -1.14 7.57 16.17; C171 0.22 7.12 15.70; O172 0.25 6.02 15.08; C173 1.31 7.96 15.94; C174 2.65 7.72 15.56; C175 3.66 8.80 15.82; O176 3.07 6.68 14.98; H177 -1.62 8.16 15.37; H178 -1.77 6.71 16.37; H179 -1.09 8.21 17.05; H180 1.11 8.88 16.48; H181 3.39 9.44 16.66; H182 4.64 8.35 15.99; H183 3.72 9.42 14.92"}, "notes_on_the_results": {"doubts": ["The total spin changes between the reactants apart and the path's start. The crossing between the spin states wasn't calculated, and may lie higher or slow the step.", "The single point of the adsorbed complex has a force of 0.13 eV/Å, where the run that made its structure had 0.03."]}, "run_times": ["search for the step's paths with the learned potential PET-MAD and D3(BJ) (183 atoms): 8,292 s on 16 vCPUs (AMD EPYC).", "first guesses at the step's saddles with the learned potential PET-MAD and D3(BJ) (183 atoms): 428 s on 16 vCPUs (Intel Xeon).", "searches for saddles and their ends with a learned potential, and not DFT, 3 runs (183 atoms): 59 to 510 s each on one shared H100.", "turning groups about their bonds, with no energies: 4 s on 4 vCPUs (AMD EPYC).", "relaxations with a learned potential, and not DFT, 2 runs (168 to 183 atoms): 52 to 67 s each on one shared H100.", "checks of the proposed structures with the learned potential PET-MAD and D3(BJ), 2 runs (183 atoms): 213 to 1,367 s each on 8 vCPUs (AMD EPYC).", "r²SCAN+rVV10 relaxation in our DFT code, with the learned potential PET-MAD choosing the steps, 17 runs (154 to 183 atoms): 34 to 1,818 s each on 16 vCPUs (AMD EPYC, Intel Xeon).", "r²SCAN+rVV10 single point in our DFT code, with a search for lower electronic states, 23 runs (154 to 183 atoms): 51 to 792 s each on 16 vCPUs (AMD EPYC, Intel Xeon).", "r²SCAN+rVV10 relaxation of a molecule in our DFT code, with the learned potential PET-MAD choosing the steps (29 atoms): 91 s on 16 vCPUs (Intel Xeon).", "r²SCAN+rVV10 single point of a molecule in our DFT code, with a search for lower electronic states (29 atoms): 116 s on 16 vCPUs (AMD EPYC).", "r²SCAN+rVV10 search for saddles and their ends in our DFT code, with the learned potential PET-MAD choosing the steps, 6 runs (183 atoms): 1,591 to 7,180 s each on 16 vCPUs (AMD EPYC, Intel Xeon).", "search for the lowest product with the learned potential PET-MAD and D3(BJ) (183 atoms): 992 s on 16 vCPUs (Intel Xeon).", "r²SCAN+rVV10 relaxation of a molecule in our DFT code, with the learned potential PET-MAD choosing the steps, 2 runs (15 atoms): 31 to 32 s each on 8 vCPUs (AMD EPYC).", "r²SCAN+rVV10 single point of a molecule in our DFT code, with a search for lower electronic states, 2 runs (15 atoms): 32 to 124 s each on 8 vCPUs (AMD EPYC, Intel Xeon).", "rev-vdW-DF2 single point in our DFT code, with a search for lower electronic states, 2 runs (154 to 168 atoms): 34 to 235 s each on 16 vCPUs (AMD EPYC, Intel Xeon).", "RPBE single point in our DFT code, with a search for lower electronic states, 2 runs (154 to 168 atoms): 23 to 59 s each on 16 vCPUs (AMD EPYC).", "HSE06-D3(BJ) single point in our DFT code, with a search for lower electronic states (168 atoms): 19 s on one H100.", "ωB97M-V single point in our DFT code, with a search for lower electronic states (168 atoms): 46 s on one H100.", "rev-vdW-DF2 single point of a molecule in our DFT code, with a search for lower electronic states (29 atoms): 56 s on 16 vCPUs (Intel Xeon).", "RPBE single point of a molecule in our DFT code, with a search for lower electronic states (29 atoms): 34 s on 16 vCPUs (Intel Xeon).", "HSE06-D3(BJ) single point of a molecule in our DFT code, with a search for lower electronic states (29 atoms): 30 s on one H100.", "ωB97M-V single point of a molecule in our DFT code, with a search for lower electronic states (29 atoms): 53 s on one H100.", "rev-vdW-DF2 single point of a molecule in our DFT code, with a search for lower electronic states (15 atoms): 78 s on 8 vCPUs (Intel Xeon).", "RPBE single point of a molecule in our DFT code, with a search for lower electronic states (15 atoms): 36 s on 8 vCPUs (Intel Xeon).", "HSE06-D3(BJ) single point of a molecule in our DFT code, with a search for lower electronic states (15 atoms): 107 s on 8 vCPUs (Intel Xeon).", "ωB97M-V single point of a molecule in our DFT code, with a search for lower electronic states (15 atoms): 124 s on 8 vCPUs (AMD EPYC).", "HSE06-D3(BJ) single point in our DFT code, with a search for lower electronic states (154 atoms): 17 s on one H200.", "ωB97M-V single point in our DFT code, with a search for lower electronic states (154 atoms): 31 s on one H200.", "rev-vdW-DF2 single points on 4 structures in our DFT code, with a search for lower electronic states (183 atoms): 1,230 s on 16 vCPUs (Intel Xeon).", "RPBE single points on 4 structures in our DFT code, with a search for lower electronic states (183 atoms): 331 s on 16 vCPUs (AMD EPYC).", "HSE06-D3(BJ) single points on 4 structures in our DFT code, with a search for lower electronic states (183 atoms): 114 s on one H100.", "ωB97M-V single points on 4 structures in our DFT code, with a search for lower electronic states (183 atoms): 209 s on one H100.", "r²SCAN+rVV10 force constants by finite differences in our DFT code, 6 runs (29 to 183 atoms): 337 to 1,926 s each on 16 vCPUs (AMD EPYC, Intel Xeon).", "r²SCAN+rVV10 force constants by finite differences in our DFT code (15 atoms): 418 s on 8 vCPUs (Intel Xeon)."]}